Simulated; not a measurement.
{"formula": "Ag2ZnNiF6", "space_group": "P-1", "property": "lattice thermal conductivity", "of": {"temperature_K": 300}, "method": {"name": "harmonic phonons by finite displacements in r²SCAN+U", "program": "Our DFT code for the forces and phonopy 4.13 for the interpolation, with our own scripts for the force constants and sums", "known_error": "In our tests of r²SCAN, 11 of 136 crystals with a measured structure had an imaginary mode, and in 7 crystals whose lowest mode was at 20i to 73i cm⁻¹, VASP's lay within 9 cm⁻¹ of it."}, "notes": ["Wavevectors q are in the reciprocal axes of the conventional cell.", "The remaining notes are on the crystal's structure and ground state.", "The crystal's structure is within 0.1 Å of space group C2/m.", "In our tests on five chlorides and bromides, the gap in r²SCAN with a U was up to 1.5 eV too narrow. We have tested no fluoride, whose gap may be several eV too narrow.", "r²SCAN+U can choose the wrong magnetic order, or give one to a crystal that really has none."], "caution": "Some of these results are doubtful; see the notes after them.", "values": {"conductivity_W_per_m_K": null}, "structure": {"cell": {"a": 5.557, "b": 5.554, "c": 5.568, "alpha": 119.73, "beta": 119.22, "gamma": 90.76}, "sites": [["Ag", "2i", 0.2562, 0.7493, 0.5053], ["Zn", "1a", 0, 0, 0], ["Ni", "1e", 0.5, 0.5, 0], ["F", "2i", 0.163, 0.2585, 0.9193], ["F", "2i", 0.295, 0.2947, 0.5023], ["F", "2i", 0.3016, 0.7993, 0.0005]], "relaxed_in": "r²SCAN+U (U = 2.4 eV on Ni)", "starting_structure": "a calculated one from the Alexandria database"}, "ground_state": {"method": "r²SCAN+U", "program": "our DFT code", "energy_above_hull_meV_per_atom": 1, "magnetic_order": "antiferromagnetic"}, "notes_on_the_results": {"notes": ["No conductivity was calculated, since the Boltzmann equation needs every phonon to be real.", "There are imaginary modes at 1 of the 8 wavevectors that were calculated. The lowest calculated mode is 25i cm⁻¹ at q = (1/2, 1/2, 1/2). It has 56% of its kinetic energy on Ag and 44% on F. F moves furthest. So the crystal would probably distort at 0 K, unless zero-point motion prevents it. Heat can make such a structure stable, which harmonic phonons can't show."]}, "run_times": {"this_property": ["Our DFT code, r²SCAN+U single point, 151 runs (spin-polarised): from 29 s (20 atoms, 108 k-points) to 1.9 min (40 atoms, 54 k-points) on 16 vCPUs (AMD EPYC), summing to 3.0 h.", "Our DFT code, PBEsol+U single point (20 atoms, 36 k-points, spin-polarised): 22 s on 4 vCPUs (AMD EPYC).", "Our DFT code, PBEsol+U single point (20 atoms, 150 k-points, spin-polarised): 25 s on 16 vCPUs (AMD EPYC).", "Our DFT code, PBEsol+U relaxation (20 atoms, 36 k-points, spin-polarised, 5 steps): 15 s on 16 vCPUs (AMD EPYC).", "Our DFT code, PBEsol+U single point with band energies, 2 runs (20 atoms, 150 k-points, spin-polarised): 23 s (bands at 14 k-points) and 48 s (bands at 143 k-points) on 16 vCPUs (AMD EPYC).", "Our DFT code, PBEsol+U DFPT permittivity and Born charges with their ground state (20 atoms, 64 k-points, further k-points of its own for the field's response, spin-polarised): 2.8 min on 16 vCPUs (AMD EPYC).", "phonopy, phonon spectrum and thermal properties from given force constants (10 atoms): 6 s on 4 vCPUs (AMD EPYC).", "phonopy, phonon density of states from given force constants (10 atoms): 3 s on 4 vCPUs (AMD EPYC).", "Together these used 49 vCPU-hours."]}}